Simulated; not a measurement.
{"formula": "ScPO4·2H2O", "space_group": "P2_1/c", "property": "refractive index and optical absorption", "method": {"name": "r²SCAN by independent particles, moved to HSE06's gap, without excitons, local fields, phonons or spin–orbit coupling", "program": "dft", "known_error": "In our tests on 54 crystals with direct gaps over 1.2 eV, it missed the refractive index measured below the gap by 3% on average, while Abbe numbers were about a quarter too high, and absorption near the edge was often only half the measured."}, "notes": ["The onsets share the error of HSE06's gap. In our tests on 19 crystals other than halides to which it gave over 6 eV, HSE06 missed the measured gap, mostly an edge of absorption, by 0.65 eV on average, and was usually too narrow.", "The remaining notes are on the crystal's structure and ground state.", "The gap in r²SCAN is typically 20 to 30% too narrow, by our tests."], "structure": {"cell": {"a": 5.423, "b": 10.295, "c": 10.239, "beta": 119.6}, "sites": [["Sc", "4e", 0.1201, 0.1733, 0.2047], ["H", "4e", 0.0959, 0.0435, 0.7543], ["H", "4e", 0.3607, 0.1616, 0.5248], ["H", "4e", 0.3599, 0.5454, 0.2899], ["H", "4e", 0.412, 0.6897, 0.0226], ["P", "4e", 0.269, 0.6457, 0.6792], ["O", "4e", 0.0783, 0.6777, 0.747], ["O", "4e", 0.1454, 0.7046, 0.5212], ["O", "4e", 0.1601, 0.5475, 0.2639], ["O", "4e", 0.2935, 0.497, 0.6735], ["O", "4e", 0.4023, 0.1495, 0.4432], ["O", "4e", 0.4347, 0.2046, 0.7188]], "relaxed_in": "r²SCAN", "starting_structure": "a measured one from the Crystallography Open Database"}, "values": {"refractive_index_at_long_wavelengths": 1.58, "electronic_permittivity": 2.5, "refractive_index_at_589_nm": 1.59, "refractive_index_at_589_nm_by_polarisation": {"perpendicular to the ab plane": 1.58, "along b": 1.6, "along a": 1.61}, "birefringence_at_long_wavelengths": 0.031, "birefringence_at_589_nm": 0.032, "abbe_number": 61, "onset_of_direct_absorption_at_1_per_μm_eV": 7.18, "onset_above_band_gap_eV": 0.07, "onset_of_direct_absorption_at_10_per_μm_eV": 7.29, "direct_absorption_at_589_nm_per_μm": 0, "efficiency_of_an_ideal_solar_cell_0.5_μm_thick_by_direct_absorption_percent": 0.0}, "measured": ["Measured: refractive index 1.59 (kolbeckite, at 589 nm)."], "ground_state": {"method": "r²SCAN", "program": "dft", "energy_above_hull_meV_per_atom": 3, "magnetic_order": "none"}, "notes_on_the_results": {"notes": ["Every transition is moved up by 1.50 eV, which makes the least direct gap 7.11 eV, as in HSE06. That is also its band gap.", "The transition across r²SCAN's least direct gap, at Γ, is forbidden or nearly so: its Kane energy 2|p|²/m is under 0.01 eV. The first transition at that point whose mean Kane energy is 1 eV or more lies 0.20 eV higher.", "The polarisations' onsets lie close together: their spread, from where one reaches 1 per μm to where all do, is 0.07 eV.", "Up to 14 eV, the mean ε₂, smoothed, has peaks of 3.2 at 7.7 eV, 2.1 at 9.6 eV, 2.0 at 10.9 eV and 2.9 at 13.3 eV."]}, "run_times": {"this_property": ["HSE06 single point with band energies (48 atoms, 12 k-points, bands at 6 k-points): 49 s on 16 vCPUs (AMD EPYC).", "r²SCAN single point with independent-particle optics, 2 runs (48 atoms, 45 k-points): 18 s (1 k-point for the optics, 106 empty bands) and 4.8 min (146 empty bands) on 16 vCPUs (AMD EPYC).", "Together these used 95 vCPU-minutes."]}}